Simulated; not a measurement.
{"formula": "SrInMoF6", "space_group": "P-31c", "property": "magnetic ordering temperature, exchange couplings and magnons", "method": {"name": "r²SCAN+U (U = 2.7 eV on Mo) fit to collinear orders' energies, with a classical Monte Carlo", "program": "The DFT code and UppASD 6.0.2", "known_error": "On oxides and fluorides with a U it was mostly too low, and came within a quarter of the measured ordering temperature for 7 of 9 in our first test but only 1 of 11 in a second, where it gave 0.1 to 2 times the measured one, and it was far too high for a ferromagnetic iodide."}, "notes": ["These values belong to the calculated collinear order, which may well not be the real one, and another order would have others.", "The couplings are from the energies of collinear orders, with the relaxed crystal held. 10 runs were made, in cells of up to 36 atoms. The k-meshes have 16 to 48 points.", "The Curie–Weiss temperature is much rougher than an ordering temperature, and can have the wrong sign where couplings compete.", "A coupling's neighbours are the number of such pairs that an atom of its first site has, on average.", "With the same couplings, quantum spins S would have mean-field and Curie–Weiss temperatures (S + 1)/S times as large as these classical ones.", "With a U the couplings and magnons may still be too strong. Classical spins order too low, which can hide that in the temperature.", "The remaining notes are on the crystal's structure and ground state.", "The gap in r²SCAN+U may be too narrow, but a U on Mo or W can also open a gap in a crystal that is really a metal.", "r²SCAN+U can choose the wrong magnetic order, or give one to a crystal that really has none."], "caution": "The crystal's structure or ground state is in some doubt; see the notes after the results.", "values": {"curie_temperature_K": 0.69, "mean_field_temperature_K": 0.82, "curie_weiss_temperature_K": 0.82, "model_keeps_the_order": true, "magnon_bandwidth_meV": 0.19, "spin_wave_stiffness_meV_Å2": 1.1, "exchange_stiffness_pJ_per_m": 0.01, "mean_spins_with_what_they_induce_μB": {"Mo": 3.0}, "chief_couplings": [{"pair": "Mo–Mo", "distance_Å": 6.12, "neighbours": 6, "J_meV": 0.01}, {"pair": "Mo–Mo", "distance_Å": 6.25, "neighbours": 6, "J_meV": 0.02}, {"pair": "Mo–Mo", "distance_Å": 8.74, "neighbours": 6, "J_meV": 0.01}]}, "structure": {"cell": {"a": 6.246, "c": 9.881}, "sites": [["Sr", "2c", "1/3", "2/3", 0.25], ["In", "2b", 0, 0, 0], ["Mo", "2d", "2/3", "1/3", 0.25], ["F", "12i", 0.0427, 0.3918, 0.6403]], "relaxed_in": "r²SCAN+U (U = 2.7 eV on Mo)", "starting_structure": "a calculated one from the Alexandria database"}, "ground_state": {"method": "r²SCAN+U", "program": "dft", "energy_above_hull_meV_per_atom": 120, "magnetic_order": "ferromagnetic", "kind_of_order_is_decided_in_this_method": false}, "notes_on_the_results": {"notes": ["They are fitted to E = −Σ J e·e over pairs of unit vectors, so a positive J favours parallel spins. There are 3 couplings, out to 8.7 Å, which take in those of longer bonds. The fit misses the energies by 0.00 meV per spin, where those energies span 0.14 meV per spin.", "All of one atom's couplings add up to: Mo +0.21 meV.", "In the model this order is stable against every small turn, so no spiral, canting or other order lies lower.", "The magnons are from linear spin-wave theory without anisotropy. Their stiffness is the geometric mean of three principal values that run from 0.98 to 1.2 meV Å².", "The remaining notes are on the crystal's structure and ground state.", "The lowest calculated mixture of competing phases rests on the fitted energy of Mo, with which that metal's compounds are usually off by 0.1 eV for each of its atoms, and seldom by over 0.3. Alloys and other metal-rich compounds of Mo are left out in r²SCAN+U, and one of them might lower the mixture.", "The magnetic order is undecided, since the lowest states are too close to rank with confidence.", "The gap depends on the order: in r²SCAN+U and on the same k-points, another state, with opposed spins and no net moment, has a gap that is 0.20 eV wider."]}, "run_times": {"this_property": ["r²SCAN+U single point, 2 runs (18 atoms, 48 k-points, spin-polarised): 18 to 27 s each on 4 vCPUs (AMD EPYC).", "r²SCAN+U single point, 8 runs (36 atoms, spin-polarised): from 9 s (32 k-points) to 27 s (16 k-points) on 16 vCPUs (AMD EPYC), summing to 2.1 min.", "UppASD, classical Heisenberg Monte Carlo temperature scan with the model's ground state and spin waves (2 spins and 18 couplings per cell, supercells of some thousands of spins): 21 s on 16 vCPUs (Intel Xeon).", "Together these used 43 vCPU-minutes."]}}